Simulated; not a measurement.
{"fragment": "HfI2", "formula": "HfI2", "face": "HfSi(210)", "about": "Part of a network of reactions for the thermal atomic layer deposition of HfSi on itself. The slab was cut from the crystal at rev-vdW-DF2's lattice (a = 6.878, b = 3.778, c = 5.234 Å), and is 6.0 Å thick, with its lowest 42% of atoms held and Si outermost. In rev-vdW-DF2 it had the lowest surface energy of 39 endings of 9 low-index faces that aren't polar, each in its smallest cell, at chemical potentials midway between those of the film's equilibria with its two neighbouring solids. In rev-vdW-DF2's tests of this slab with Cl, CO and an adatom, a finer k-mesh than the energies' moved an energy of adsorption by up to 0.004 eV (0.2%), a wider cell (where the site was the same) by 0.009 eV (0.5%), and more held layers by 0.07 eV (4.1%), where the percentages are of those energies' mean size.", "method": "Plane-wave PAW DFT. rev-vdW-DF2 made the structures and vibrations, from starts that learned potentials proposed, and r²SCAN+rVV10, optB88-vdW and RPBE are single points on those structures. optB88-vdW is close kin to rev-vdW-DF2, so their agreement shows little, and RPBE has no dispersion, so it binds large fragments too weakly. A star marks what is adsorbed. Each fragment is alone in its cell on a clean face, where a film that grows is crowded and rough. Energies are electronic, with no zero-point energy unless they say so. The slab is Hf24Si24, with its lowest 20 atoms held, in a cell of 1.07 nm² by 22.5 Å, with a dipole correction. Its k-mesh is 2×2 shifted for structures and 3×3 for energies, which are extrapolated from a Gaussian smearing of 0.2 eV. Each energy had a search for lower electronic states. rev-vdW-DF2's also tested for a magnet, and the other methods have spin only where it found one. Free molecules and solids were relaxed in rev-vdW-DF2 too, in cells and meshes of their own, and each method has one cutoff for them and the slab. Atoms count as bonded within 1.22 times the sum of their covalent radii plus 0.1 Å, and hollows of different stacking aren't told apart. Wavenumbers are with the slab held still, so by the reduced mass the stretch of a bond to one of its atoms is too low, by up to about half where that atom is much the lighter.", "search": "The learned potential PET-MAD relaxed 112 starts, which were made by docking it at random sites. It then tried 64 changes to the lowest. Another learned potential relaxed 144 more starts. DFT relaxed 4 of the proposed structures.", "known_errors": ["Against 9 binding energies of H, O and small molecules on Ru, Rh and Ir, derived from measurements, the mean absolute error was 0.33 eV (29% of the mean size) in rev-vdW-DF2, 0.49 (43%) in r²SCAN+rVV10, 0.33 (29%) in optB88-vdW and 0.29 (25%) in RPBE. In rev-vdW-DF2, all of them were too strong. RPBE's error is mostly that of NH₃ and two alkanes, which it binds too weakly or not at all. In rev-vdW-DF2, 7 differences between them of over 0.2 eV (0.61 on average) were 25% off, and 100% had the right sign. So rev-vdW-DF2 missed our pass mark (0.2 eV and 25%, with differences under 50% off and 85% right in sign). Trends between faces are barely tested. No measured case had a halogen, a precursor or a large ligand, or was on Mo or a compound.", "In all 26 whole reactions that were checked against tabulated enthalpies (of metal halides, carbonyls and RuO₄), all four methods put the way from the gaseous precursor to the film too far uphill, by a mean 1.6 to 1.9 eV a molecule (47% to 57% of the mean size). Their spread doesn't show this error, and how it's shared among the steps is unknown.", "A random 75 early fragments were searched again, about three times as hard and from another seed. In rev-vdW-DF2 that found a state over 0.1 eV lower (3% of a mean formation energy) in 6 of them, by at most 0.8 eV. The larger ones among them had had about 50 to 65 starts on PET-MAD, where later ones have 112."], "formation_energy_eV": {"reaction": "Hf(solid) + 2 HI(g) → HfI2* + H2(g)", "rev-vdW-DF2": -4.15, "r²SCAN+rVV10": -4.4, "optB88-vdW": -4.25, "RPBE": -3.31, "range": "1.09 eV, 27% of their mean size (0.25 eV without RPBE)", "signs": "agree"}, "in_rev-vdW-DF2": {"bonded": "Hf to 3 Hf and 2 Si; I to 1 Hf (×2)", "bonds_to_the_slab_Å": {"Hf1–Si(s)": [2.56, 2.76], "Hf1–Hf(s)": [3.06, 3.34, 3.34], "I2–Hf(s)": [3.05], "I3–Hf(s)": [3.1]}, "own_bonds_Å": {"Hf1–I2": 2.8, "Hf1–I3": 2.79}, "bader_charge_e": 0.09, "bader_charges_e": {"Hf1": 1.22, "I2": -0.57, "I3": -0.55}, "work_function_eV": {"clean": 4.4, "with_it": 4.3}, "d_band_centre_of_the_bonded_atoms_when_clean_eV": 1.4, "largest_move_of_a_slab_atom_Å": 0.33, "wavenumbers_cm-1": "35 38 45 65 66 73 109 163 174", "poses_and_their_eV_above_it_on_the_structures_mesh": [["Hf to 3 Hf and 2 Si; I to 1 Hf (×2)", 0.0], ["Hf to 3 Hf and 2 Si; I to 1 Hf (×2)", 0.39], ["Hf to 3 Hf and 2 Si; I to 1 Hf (×2)", 0.53]], "structure_Å": "Hf1 0.00 0.00 1.49; I2 -1.09 2.28 2.70; I3 1.52 -1.98 2.72; Si(s) -0.38 0.13 -1.04; Hf(s) 2.03 1.31 -0.82; Hf(s) 1.46 -1.93 -0.38; Hf(s) -0.91 2.65 -0.33; Si(s) -1.31 -1.97 0.07"}, "run_times": ["a search for a fragment's poses with the learned potential PET-MAD (51 atoms): 426 s on 16 vCPUs (Intel Xeon).", "relaxations with a learned potential, and not DFT (51 atoms): 25 s on one shared H100.", "rev-vdW-DF2 relaxation of a slab, 5 runs (48 to 51 atoms): 57 to 277 s each on 16 vCPUs (AMD EPYC, Intel Xeon).", "rev-vdW-DF2 single point on a slab, with a search for lower electronic states, 3 runs (48 to 51 atoms): 25 to 253 s each on 16 vCPUs (AMD EPYC, Intel Xeon).", "r²SCAN+rVV10 single point on a slab, with a search for lower electronic states, 2 runs (48 to 51 atoms): 90 to 508 s each on 16 vCPUs (AMD EPYC, Intel Xeon).", "optB88-vdW single point on a slab, with a search for lower electronic states, 2 runs (48 to 51 atoms): 39 to 50 s each on 16 vCPUs (AMD EPYC).", "RPBE single point on a slab, with a search for lower electronic states, 2 runs (48 to 51 atoms): 24 to 64 s each on 16 vCPUs (AMD EPYC, Intel Xeon).", "rev-vdW-DF2 force constants of an adsorbate by finite differences in the DFT code (51 atoms): 201 s on 16 vCPUs (AMD EPYC)."]}